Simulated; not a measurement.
{"formula": "MgTi2O2(PO4)2", "space_group": "P2_1/c", "property": "Seebeck coefficient against doping and temperature", "of": {"carriers": "electrons"}, "method": {"name": "Boltzmann equation at a constant relaxation time, on HSE06's bands with spin–orbit coupling", "program": "The DFT code and BoltzTraP2 26.3.1", "known_error": "In our only tests with gaps over 1 eV in r²SCAN, on three oxides and TiCoSb, whose gaps reach 2.2 eV, it fell short of all 14 measured coefficients, typically by a third. Our tests had bands that were fitted to HSE06's levels at fewer k-points."}, "notes": ["Each mass is that of one parabolic band with as many electrons and the same conductivity or Seebeck coefficient.", "The values without an axis are for grains of all orientations side by side. In so low a symmetry the axes are the conductivity's principal ones, which are found anew at each doping and temperature.", "While one sign of carrier conducts, the coefficient depends on how the relaxation time changes with energy, and not on its length. The second set of values has scattering in proportion to the density of states, which in doped crystals missed measurements by more, nearly always falling short, and sometimes had the wrong sign.", "Doping only moves the Fermi level in the static crystal's bands, which is crude at 10²¹ per cm³. Phonon drag and polarons are left out, and whether the crystal can be so doped or so heated isn't calculated.", "The remaining notes are on the crystal's structure and ground state.", "In a wide-gap oxide of Ti, V, Nb, Ta, Mo or W, the gap in r²SCAN is typically 0 to 15% below the measured edge of absorption, by our tests."], "caution": "Some of these results are doubtful; see the notes after them.", "structure": {"cell": {"a": 7.36, "b": 7.404, "c": 7.323, "beta": 119.47}, "sites": [["Mg", "2a", 0, 0, 0], ["Ti", "4e", 0.2665, 0.2225, 0.793], ["P", "4e", 0.2444, 0.6216, 0.9947], ["O", "4e", 0.0593, 0.7481, 0.4134], ["O", "4e", 0.2139, 0.0034, 0.3136], ["O", "4e", 0.2313, 0.1607, 1.0015], ["O", "4e", 0.2592, 0.5083, 0.1768], ["O", "4e", 0.443, 0.7336, 0.0716]], "relaxed_in": "r²SCAN", "starting_structure": "a calculated one from the Materials Project"}, "values": {"net_doping_per_cm3": [1e+18, 1e+19, 1e+20, 1e+21], "seebeck_coefficient_microvolt_per_K": {"300 K": [-691, -493, -298, -120], "600 K": [-770, -572, -374, -180], "900 K": [-814, -615, -417, -221]}, "seebeck_coefficient_with_scattering_by_density_of_states_microvolt_per_K": {"300 K": [-629, -431, -235, -57], "600 K": [-719, -520, -323, -132], "900 K": [-771, -573, -375, -181]}, "seebeck_coefficient_by_axis_microvolt_per_K": {"best conducting": {"300 K": [-702, -503, -308, -131], "600 K": [-773, -574, -376, -180], "900 K": [-803, -605, -406, -207]}, "second": {"300 K": [-678, -480, -284, -100], "600 K": [-752, -553, -355, -160], "900 K": [-798, -599, -401, -205]}, "third": {"300 K": [-702, -504, -310, -148], "600 K": [-819, -620, -423, -235], "900 K": [-878, -680, -482, -288]}}, "conductivity_over_relaxation_time_1e18_per_ohm_m_s": {"300 K": [0.0053, 0.053, 0.52, 4.1], "600 K": [0.0031, 0.031, 0.3, 2.6], "900 K": [0.0021, 0.021, 0.2, 1.8]}, "conductivity_over_relaxation_time_by_axis_1e18_per_ohm_m_s": {"best conducting": {"300 K": [0.0074, 0.074, 0.73, 6.0], "600 K": [0.0045, 0.045, 0.45, 3.9], "900 K": [0.003, 0.03, 0.3, 2.7]}, "second": {"300 K": [0.007, 0.07, 0.68, 4.9], "600 K": [0.0035, 0.035, 0.34, 2.8], "900 K": [0.0022, 0.022, 0.21, 1.9]}, "third": {"300 K": [0.0016, 0.016, 0.15, 1.2], "600 K": [0.0011, 0.011, 0.11, 1.1], "900 K": [0.001, 0.01, 0.1, 0.97]}}, "fermi_level_above_the_conduction_band_bottom_eV": {"300 K": [-0.15, -0.09, -0.03, 0.05], "600 K": [-0.37, -0.25, -0.13, 0.0], "900 K": [-0.6, -0.42, -0.25, -0.06]}, "conductivity_mass_in_electron_masses": {"300 K": [5.3, 5.3, 5.4, 6.9], "600 K": [9.2, 9.2, 9.4, 11], "900 K": [14, 14, 14, 15]}, "seebeck_mass_in_electron_masses": {"300 K": [4.6, 4.6, 4.6, 4.5], "600 K": [4.3, 4.3, 4.2, 4.0], "900 K": [4.0, 4.0, 4.0, 3.8]}, "highest_power_factor_over_relaxation_time_1e10_W_per_m_K2_s": {"300 K": 6.6, "600 K": 8.5, "900 K": 9.0}, "doping_at_that_power_factor_per_cm3": {"300 K": 5e+20, "600 K": 9e+20, "900 K": 1e+21}, "seebeck_coefficient_at_that_power_factor_microvolt_per_K": {"300 K": -172, "600 K": -190, "900 K": -221}, "gap_of_these_bands_eV": 5.07}, "ground_state": {"method": "r²SCAN", "program": "dft", "energy_above_hull_meV_per_atom": 0, "magnetic_order": "none"}, "notes_on_the_results": {"notes": ["The electrons are so heavy that they may hop rather than move in bands, which the calculation assumes.", "HSE06's levels were calculated at every k-point. A rough fit to them, from r²SCAN's bands, served only to choose the first of those k-points.", "The bands have a gap of 5.07 eV, against a gap of 3.69 eV in r²SCAN with spin–orbit coupling.", "Within 0.3 eV of their bottom, the conduction bands have minima at Γ (one valley), at the zone-boundary point k = (0.5, 0, −0.5) (one valley, 0.07 eV higher), at the zone-boundary point k = (0.5, 0.5, 0) (one valley, 0.13 eV higher), at a point near k = (0.52, 0.29, −0.25) (4 valleys, 0.23 eV higher) and further off at other points. Here k is in the reciprocal axes of the conventional cell. Valleys with a barrier of under 15 meV between them count as one. Where two bands cross, the interpolation can make the crossing look like a valley.", "The sums count the calculated bands' states within 1.2 eV of the band edges, with BoltzTraP2's limit on the Fermi function's argument (fd._FD_XMAX) set to 60. For the second set, our script finds the mean squared velocity at each energy in bins of 0.005 meV, on up to eight randomly shifted k-meshes.", "BoltzTraP2 interpolated the bands from 99 k-points that symmetry leaves distinct, and misses further points near the edges by about 3 meV. As a check, the sums were repeated with those further points in the interpolation, with other random shifts. That changes the given tables of Seebeck coefficients and conductivities by 4% or less, with a coefficient's size taken as at least 86 μV/K and at most 500.", "The highest power factor is sought among the dopings of 10¹⁷ to 10²¹ per cm³ that give the coefficient the carriers' own sign, and leave the Fermi level within 0.5 eV of the gap. At 900 K it is still rising at one of those limits."]}, "run_times": {"this_property": ["r²SCAN+SOC single point with band energies, 5 runs (30 atoms, 36 k-points): from 24 s (bands at 9 k-points) to 48 s (bands at 43 k-points) on 16 vCPUs (AMD EPYC), summing to 3.1 min.", "Gaussian-process model of a hybrid's correction to the bands, 3 runs: 1 to 2 s each on 4 vCPUs (Intel Xeon), summing to 5 s.", "HSE06+SOC single point with band energies, 5 runs (30 atoms, 20 k-points, bands at 6 k-points, light settings): 68 s to 1.7 min each on 32 vCPUs (AMD EPYC), summing to 7.4 min.", "HSE06+SOC single point with band energies, 5 runs (30 atoms, 20 k-points, light settings): from 5.2 min to 12 min (both of those: bands at 28 k-points) on 32 vCPUs (Intel Xeon), summing to 46 min.", "BoltzTraP2, band interpolation and Boltzmann transport, 2 runs (30 atoms, 26 bands): 46 s (99 irreducible k-points) and 51 s (139 irreducible k-points) on 4 vCPUs (Intel Xeon).", "BoltzTraP2, band interpolation and search for valleys (30 atoms, 26 bands, 99 irreducible k-points): 3 s on 4 vCPUs (Intel Xeon).", "Together these used 30 vCPU-hours."]}}